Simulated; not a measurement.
{"formula": "Cs2TeI2Cl4", "space_group": "I4/mmm", "property": "effective masses", "method": {"name": "r²SCAN+rVV10 without spin–orbit coupling or phonons, as the bare bands' conductivity masses, averaged over each edge's carriers at 300 K", "program": "The DFT code and BoltzTraP2 26.3.1", "known_error": "In our tests against HSE06 with spin–orbit coupling, r²SCAN's mean masses were 8% off for the electrons of 12 semiconductors and 13% off for the holes of nine, which were mostly too light."}, "notes": ["A carrier's mass is the harmonic mean over directions.", "The distance to the next band is the least at one k-point, among the states within 0.1 eV of the edge.", "Spin–orbit coupling on its heavy atoms can change the masses markedly.", "Coordinates of k are in the reciprocal axes of the conventional cell.", "The remaining notes are on the crystal's structure and ground state.", "The gap of a halide in r²SCAN+rVV10 is typically 25 to 35% too narrow, by our tests.", "With spin–orbit coupling a gap in r²SCAN+rVV10 is usually too narrow, so it needn't be nearer the real one than the gap without."], "values": {"electron_mass_mₑ": 0.39, "electron_masses_by_direction_mₑ": {"in the ab plane": 0.89, "along c": 0.18}, "electron_density_of_states_mass_mₑ": 1.2, "effective_density_of_conduction_states_at_300_K_per_cm3": 3.4e+19, "conduction_bottom_at": "zone-boundary point k = (0.5, 0, 0.5)", "distance_to_the_next_conduction_band_eV": 1.1, "hole_mass_mₑ": 1.9, "hole_masses_by_direction_mₑ": {"in the ab plane": 1.8, "along c": 2.2}, "hole_density_of_states_mass_mₑ": 2.5, "effective_density_of_valence_states_at_300_K_per_cm3": 9.8e+19, "valence_top_at": "zone-boundary point k = (0, 0, 1)", "distance_to_the_next_valence_band_eV": 0.76}, "structure": {"cell": {"a": 7.935, "c": 10.222}, "sites": [["Cs", "4d", 0, 0.5, 0.25], ["Te", "2a", 0, 0, 0], ["I", "4e", 0, 0, 0.2868], ["Cl", "8h", 0.2278, 0.2278, 0]], "relaxed_in": "r²SCAN+rVV10", "starting_structure": "a calculated one, made by putting other elements into a structure from the Materials Project or the Crystallography Open Database and relaxing it with the learned potential PET-OMat"}, "ground_state": {"method": "r²SCAN+rVV10", "program": "dft", "energy_above_hull_meV_per_atom": 18, "magnetic_order": "none"}, "notes_on_the_results": {"notes": ["The remaining notes are on the crystal's structure and ground state.", "The crystal's relaxation began in space group I4/m with 9 atoms in the primitive cell, and ended within 0.03 Å of the higher symmetry of space group I4/mmm."]}, "run_times": {"this_property": ["r²SCAN+rVV10 single point with band energies (9 atoms, 3×3×3 k-mesh, bands at 27 k-points): 13 s on 4 vCPUs (Intel Xeon).", "r²SCAN+rVV10 single point with band energies, 5 runs (9 atoms, 3×3×3 k-mesh): from 8 s (bands at 260 k-points) to 23 s (bands at 320 k-points) on 16 vCPUs, summing to 73 s.", "BoltzTraP2, band interpolation and Boltzmann transport (9 atoms, 3 bands, 663 irreducible k-points): 16 s on 4 vCPUs (AMD EPYC).", "Together these used 21 vCPU-minutes."]}}